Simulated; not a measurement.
{"formula": "Rh4ZnAl5", "space_group": "P4/mmm", "property": "relaxed structure and formation energy", "method": {"name": "r²SCAN", "program": "dft", "known_error": "On alloys and other crystals with few anions or none in our tests, it missed measured formation enthalpies by 0.05 eV per atom and volumes by 1.5% on average. Its competing phases and elements may have used any of our builds. Put on one zero, their energies agreed within 0.13 meV per atom in nine of ten, but about one magnetic run in fifty ended in another state."}, "notes": ["A learned potential took the relaxation's first steps, and DFT finished it. No distortion of lower symmetry was looked for, except any that an order of spins or orbitals brings, so the crystal may be unstable against one.", "The hull is built from a list of measured and predicted phases of these elements, in the same method. Most of those were relaxed by a learned potential and then loosely by DFT, which in a few left the potential's cell as it was.", "In our tests the cohesive energies of 22 transition metals missed by 0.4 eV per atom on average, and a compound carries its elements' errors in proportion.", "The states at the Fermi level are averaged over about 0.1 eV.", "A label such as Rh1 counts that element's sites, in the structure's order.", "The formation energy is relative to fcc Rh, hcp Zn and fcc Al.", "Our list of phases has no other structure of this formula, so none was compared."], "values": {"formation_energy_eV_per_atom": -0.913, "energy_above_hull_meV_per_atom": 51, "cohesive_energy_eV_per_atom": 5.03, "band_gap_eV": 0.0, "states_at_fermi_level_per_eV_per_atom": 0.3, "unenhanced_sommerfeld_coefficient_mJ_per_K2_per_mol_of_atoms": 0.7, "density_g_per_cm3": 7.53, "volume_Å3_per_atom": 13.49, "magnetic_order": "none", "dimensions_of_bonding": 3, "is_polar": false, "nearest_neighbours_Å": {"Rh–Al": 2.54, "Zn–Al": 2.66}, "neighbours": {"Rh1": "8 Al (4 at 2.54 and 4 at 2.61 Å), 5 Rh (4 at 3.00 and 1 at 3.01 Å) and 1 Zn at 3.01 Å", "Rh2": "8 Al at 2.59 Å and 6 Rh (1 at 2.98, 4 at 3.00 and 1 at 3.01 Å)", "Zn": "8 Al at 2.66 Å, 4 Zn at 3.00 Å and 2 Rh at 3.01 Å", "Al1": "8 Rh at 2.59 Å and 6 Al (2 at 2.97 and 4 at 3.00 Å)", "Al2": "4 Rh at 2.54 Å, 4 Zn at 2.66 Å and 5 Al (1 at 2.93 and 4 at 3.00 Å)", "Al3": "8 Rh (4 at 2.59 and 4 at 2.61 Å) and 6 Al (1 at 2.93, 1 at 2.97 and 4 at 3.00 Å)"}, "lowest_mixture_of_other_formulas": [{"formula": "RhAl", "space_group": "Pm-3m", "share_of_atoms": 0.667, "formation_energy_eV_per_atom": -1.167, "structure_is_from": "the Materials Project"}, {"formula": "Rh2Al5", "space_group": "P6_3/mmc", "share_of_atoms": 0.233, "formation_energy_eV_per_atom": -0.797, "structure_is_from": "the Materials Project"}, {"formula": "Zn", "share_of_atoms": 0.1}], "energy_above_that_mixture_meV_per_atom": 51}, "structure": {"cell": {"a": 2.998, "c": 15.014}, "sites": [["Rh", "2g", 0, 0, 0.2003], ["Rh", "2g", 0, 0, 0.4009], ["Zn", "1a", 0, 0, 0], ["Al", "1d", 0.5, 0.5, 0.5], ["Al", "2h", 0.5, 0.5, 0.1067], ["Al", "2h", 0.5, 0.5, 0.302]], "relaxed_in": "r²SCAN", "before_relaxation": {"source": "a calculated one from the Alexandria database", "space_group": "P4/mmm", "cell": {"a": 3.03, "c": 15.113}, "sites": [["Rh", "2g", 0, 0, 0.2001], ["Rh", "2g", 0, 0, 0.4009], ["Zn", "1a", 0, 0, 0], ["Al", "1d", 0.5, 0.5, 0.5], ["Al", "2h", 0.5, 0.5, 0.1075], ["Al", "2h", 0.5, 0.5, 0.3019]]}}, "notes_on_the_results": {"notes": ["No lower state came from starting with parallel or opposed spins."]}, "run_times": {"relaxation_and_ground_state": ["The learned potential PET-MAD, first guess at the structure, which DFT may not use (10 atoms): 10 s on 4 vCPUs (AMD EPYC).", "r²SCAN single point, 7 runs (10 atoms): from 5 s (64 k-points, spin-polarised) to 11 s (288 k-points, spin-polarised, light settings) on 4 vCPUs (AMD EPYC), summing to 55 s.", "r²SCAN single point, 4 runs (20 atoms, 144 k-points, spin-polarised, light settings): 7 to 11 s each on 16 vCPUs, summing to 40 s.", "r²SCAN relaxation (10 atoms, 288 k-points, 6 steps): 10 s on 4 vCPUs (AMD EPYC).", "r²SCAN relaxation (10 atoms, 676 k-points, 5 steps): 6 s on 16 vCPUs (AMD EPYC).", "r²SCAN single point with band energies (10 atoms, 324 k-points, bands at 169 k-points): 5 s on 16 vCPUs (AMD EPYC).", "Together these used 19 vCPU-minutes."]}}